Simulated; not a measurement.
{"formula": "SrB2Se6", "space_group": "Cmc2_1", "property": "electronic permittivity and Born charges", "method": {"name": "HSE06 perturbation theory, with the ions held, on the structure from r²SCAN+rVV10", "program": "dft", "known_error": "In our tests of HSE06 on 19 crystals without moments, the electronic permittivity was typically 2% from the measured one, and at worst 35% too low."}, "notes": ["The indices and the reflectance, at normal incidence, hold well below the gap and above the vibrations, and the polarisability is by Clausius and Mossotti's relation. A single permittivity is a mean over directions, and the single index and the reflectance follow from the mean electronic permittivity. The principal indices are listed lowest first, and the birefringence is their spread.", "Tensors have x along a and y in the plane of a and b, and a Born tensor is that of the atom at its site's listed position, with a row for each direction of the field. An element's sites are numbered in the structure's order.", "The structure's stability wasn't tested in HSE06.", "The remaining notes are on the crystal's structure and ground state.", "The gap in r²SCAN+rVV10 is typically 20 to 30% too narrow, by our tests."], "caution": "Some of these results are doubtful; see the notes after them.", "structure": {"cell": {"a": 12.31, "b": 6.878, "c": 10.429}, "sites": [["Sr", "4a", 0, 0.2133, 0], ["B", "8b", 0.1074, 0.2818, 0.4418], ["Se", "4a", 0, 0.1561, 0.3109], ["Se", "4a", 0, 0.3477, 0.5905], ["Se", "8b", 0.1776, 0.4858, 0.8547], ["Se", "8b", 0.2071, 0.0924, 0.531]], "relaxed_in": "r²SCAN+rVV10", "starting_structure": "a guess, made by putting other elements into another crystal's structure, and relaxing or resizing it with learned potentials"}, "values": {"electronic_permittivity": 5.39, "refractive_index": 2.32, "principal_refractive_indices": [2.16, 2.269, 2.519], "birefringence": 0.359, "reflectance_below_the_gap": 0.158, "electronic_polarisability_Å3_per_formula_unit": 31.3, "electronic_permittivity_tensor": [[6.35, 0, 0], [0, 5.15, 0], [0, 0, 4.67]], "born_charges_e": [{"site": "Sr", "mean": 2.61, "tensor": [[2.64, 0, 0], [0, 3.17, 0.27], [0, 0, 2.02]]}, {"site": "B", "mean": 1.31, "tensor": [[1.86, 0.17, 0], [0.06, 1.27, -0.74], [0.02, -0.1, 0.81]]}, {"site": "Se1", "mean": -1.47, "tensor": [[-1.61, 0, 0], [0, -1.29, 0.21], [0, -0.21, -1.5]]}, {"site": "Se2", "mean": -1.5, "tensor": [[-2.05, 0, 0], [0, -1.4, 0.27], [0, -0.26, -1.07]]}, {"site": "Se3", "mean": -0.64, "tensor": [[-0.83, 0.09, 0.32], [0.08, -0.82, -0.13], [0.19, -0.07, -0.26]]}, {"site": "Se4", "mean": -0.5, "tensor": [[-0.53, -0.34, -0.33], [-0.26, -0.69, 0.41], [-0.2, 0.3, -0.27]]}]}, "ground_state": {"method": "r²SCAN+rVV10", "program": "dft", "energy_above_hull_meV_per_atom": 17, "magnetic_order": "none"}, "notes_on_the_results": {"notes": ["Those differ slightly, which adds to the error of any difference between the runs, and can by itself fail a check.", "The field's k-mesh was a little too coarse. So HSE06's response is corrected by two thirds of the change that r²SCAN shows from that mesh to a converged one, since HSE06's electronic permittivity changed by about that share in our tests. Uncorrected, the mean electronic permittivity is 5.29.", "The remaining notes are on the crystal's structure and ground state.", "Learned potentials relaxed some other structures of this formula and put them higher, and DFT didn't calculate them, so one may still be lower."]}, "run_times": {"this_property": ["HSE06 single point (18 atoms, 16 k-points): 45 s on 16 vCPUs (Intel Xeon).", "HSE06 DFPT permittivity and Born charges with their ground state (18 atoms, 16 k-points): 19 min on 32 vCPUs (Intel Xeon).", "r²SCAN DFPT permittivity and Born charges with their ground state (18 atoms, 16 k-points): 3.3 min on 16 vCPUs (Intel Xeon).", "r²SCAN DFPT permittivity and Born charges with their ground state (18 atoms, 48 k-points, further k-points of its own for the field's response): 32 s on 16 vCPUs (AMD EPYC).", "Together these used 11 vCPU-hours."]}}